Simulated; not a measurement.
{"formula": "HfTi6Bi", "space_group": "Amm2", "property": "Bader charges", "method": {"name": "r²SCAN, with Bader's analysis of the density", "program": "our DFT code", "known_error": "In our tests on over 100 crystals, our DFT code's and VASP's mean charges of an element differed by 0.01 e in the median, and by about 0.3 e at most, in perchlorates, where our DFT code's match a calculation with all the electrons."}, "notes": ["Sites are numbered by element in the order of the structure's list, and are given only where an element's atoms differ by 0.05 e or more.", "A Bader charge is not an oxidation state: in a salt it's usually smaller, and in an alloy it also counts how the atoms share the space.", "Our own script averages the atoms' charges, and gives any maximum of the density on a bond between two like atoms of a non-metal or metalloid to those atoms.", "Electrons between the atoms, as in an electride, count as an atom's unless the density has a maximum there.", "The values leave out spin–orbit coupling.", "The remaining notes are on the crystal's structure and ground state.", "r²SCAN can give a metal moments that are too large, or that the real one lacks, and can choose the wrong order."], "structure": {"cell": {"a": 4.731, "b": 6.573, "c": 9.753}, "sites": [["Hf", "2a", 0, 0, 0], ["Ti", "2a", 0, 0, 0.5055], ["Ti", "2b", 0.5, 0, 0.2094], ["Ti", "4d", 0, 0.2183, 0.252], ["Ti", "4e", 0.5, 0.226, 0.4779], ["Bi", "2b", 0.5, 0, 0.7378]], "relaxed_in": "r²SCAN", "starting_structure": "a calculated one from the Alexandria database"}, "values": {"mean_charges_e": {"Hf": -0.22, "Ti": 0.28, "Bi": -1.49}, "charges_of_unlike_sites_e": {"Ti1": 0.25, "Ti2": 0.26, "Ti3": 0.19, "Ti4": 0.4}, "mean_basin_volumes_Å3": {"Hf": 23.1, "Ti": 16.3, "Bi": 30.8}}, "ground_state": {"method": "r²SCAN", "program": "our DFT code", "energy_above_hull_meV_per_atom": 69, "magnetic_order": "antiferromagnetic"}, "run_times": {"this_property": ["Our DFT code, r²SCAN single point with Bader charges (16 atoms, 288 k-points, spin-polarised): 91 s on 16 vCPUs (AMD EPYC)."]}}